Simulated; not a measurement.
{"formula": "V2O2(CN2)", "space_group": "P-3m1", "property": "lattice thermal conductivity", "of": {"temperature_K": 300}, "method": {"name": "the phonons' Boltzmann equation with three-phonon, four-phonon and isotope scattering but none by spins, and wave-like tunnelling between branches, on forces from r²SCAN", "program": "The DFT code, phono3py 4.13 and FourPhonon 1.3, with our own scripts for the force constants", "known_error": "In our test of r²SCAN near 300 K on 44 crystals that are bonded in three dimensions, it lay typically 13% above single crystals' measured values and 50% above polycrystals', and one in ten was off by a factor of 2. None of those was a metal or a magnet, or held hydrogen."}, "notes": ["The conductivity is a mean over directions, for the perfect lattice as it is at 0 K, whether or not that survives to this temperature.", "The force constants were fitted to the forces in 114 randomly displaced supercells, with Born charges found by perturbation theory with PBEsol+U, on the crystal as relaxed in that, with a U of 2.4 eV on V.", "The forces are those of the ferromagnetic state that was calculated, at 0 K. Heat that the spins carry is left out, and so is their scattering of phonons. That scattering would lower the lattice's part, above all where the spins are disordered. In our test at 300 K, MnF₂, MnO and MnTe, and NiO and Fe₂O₃ with a U, came out at 0.7 to 1.4 times their measured conductivities, but Cr₂O₃ at 3.4 times.", "The strongest bonds set the cubic forces' share, which says little of a loosely held atom.", "The carriers' medians are weighted by the heat that each mode carries, and that of the free path needn't be the product of the other two. These medians follow whichever modes still carry the heat, so more scattering can raise them.", "Branches are counted from the lowest at each wavevector.", "The phonons' mesh has 1,575 wavevectors, and a listed mode's share of the heat is that of all its equivalent wavevectors together. The modes nearest Γ also stand for the longer waves that the mesh misses, so their shares, and those of the lowest frequencies, depend on the mesh. The four-phonon rates are sampled at random, so the lifetime and share of a mode that is scattered mostly that way can be far off.", "Tunnelling between branches is in the conductivity, and is left out of the shares of the heat and of the medians.", "The crystal is taken as perfectly ordered, and any mixing of its elements on one kind of site, as in a solid solution, would usually lower the conductivity, and greatly if their masses differ widely.", "The heat capacity and the diffusivity too are the vibrations' alone.", "Wavevectors q are in the reciprocal axes of the conventional cell.", "The remaining notes are on the crystal's structure and ground state.", "r²SCAN can choose the wrong magnetic order, or give one to a crystal that really has none."], "caution": "The crystal's structure or ground state is in some doubt; see the notes after the results.", "values": {"conductivity_W_per_m_K": 10, "conductivity_by_axis_W_per_m_K": {"a": 11, "b": 11, "c": 9.0}, "isotopically_pure_conductivity_W_per_m_K": 10, "conductivity_in_100_nm_grains_W_per_m_K": 8.1, "conductivity_by_axis_within_one_100_nm_grain_W_per_m_K": {"a": 8.7, "b": 8.7, "c": 6.8}, "frequency_below_which_heat_is_carried_in_100_nm_grains_cm-1": {"50%": 157, "90%": 294}, "percent_of_heat_by_the_lowest_three_branches_in_100_nm_grains": 68, "lattice_thermal_diffusivity_mm2_per_s": 3.7, "isochoric_heat_capacity_MJ_per_m3_K": 2.74, "heat_carriers": {"median_free_path_nm": 14, "median_speed_km_per_s": 3.7, "median_lifetime_ps": 3.2, "percent_of_heat_capacity_that_carries_half_the_heat": 3.2}, "frequency_below_which_heat_is_carried_cm-1": {"50%": 137, "90%": 279}, "percent_of_heat_by_frequency_cm-1": {"0 to 50": 11, "50 to 100": 23, "100 to 150": 20, "150 to 200": 18, "200 to 250": 13, "250 to 300": 7, "300 to 350": 3, "over 350": 4}, "percent_of_heat_by_branch": {"1": 19, "2": 29, "3": 25, "4": 5, "5": 5, "6": 4, "7 to 21": 13}, "modes_that_carry_the_most_heat": [{"branch": 3, "at": "q = (1/15, 0, 0)", "equivalent_wavevectors": 6, "frequency_cm-1": 61, "speed_km_per_s": 7.7, "lifetime_ps": 11, "percent_of_heat": 2.9}, {"branch": 1, "at": "q = (1/15, 0, 0)", "equivalent_wavevectors": 6, "frequency_cm-1": 23, "speed_km_per_s": 3.4, "lifetime_ps": 55, "percent_of_heat": 2.8}, {"branch": 3, "at": "q = (1/15, 0, 1/7)", "equivalent_wavevectors": 6, "frequency_cm-1": 76, "speed_km_per_s": 7.3, "lifetime_ps": 13, "percent_of_heat": 2.5}, {"branch": 3, "at": "q = (0, 0, 1/7)", "equivalent_wavevectors": 2, "frequency_cm-1": 59, "speed_km_per_s": 9.6, "lifetime_ps": 17, "percent_of_heat": 1.8}, {"branch": 3, "at": "q = (0, 1/15, 1/7)", "equivalent_wavevectors": 6, "frequency_cm-1": 74, "speed_km_per_s": 7.1, "lifetime_ps": 8.7, "percent_of_heat": 1.6}, {"branch": 2, "at": "q = (1/15, 1/15, 1/7)", "equivalent_wavevectors": 12, "frequency_cm-1": 62, "speed_km_per_s": 4.7, "lifetime_ps": 9.8, "percent_of_heat": 1.2}, {"branch": 3, "at": "q = (1/15, 1/15, 1/7)", "equivalent_wavevectors": 12, "frequency_cm-1": 109, "speed_km_per_s": 6.7, "lifetime_ps": 4.6, "percent_of_heat": 1.2}, {"branch": 2, "at": "q = (0, 1/15, 1/7)", "equivalent_wavevectors": 6, "frequency_cm-1": 46, "speed_km_per_s": 4.6, "lifetime_ps": 15, "percent_of_heat": 1.1}], "heat_capacity_weighted_anharmonic_linewidth_percent_of_frequency": 1.4, "cubic_forces_at_classical_thermal_displacements_percent_of_harmonic": 15, "four_phonon_percent_of_heat_carrying_phonons_scattering": 15, "tunnelling_percent_of_conductivity": 3}, "structure": {"cell": {"a": 3.264, "c": 7.698}, "sites": [["V", "2d", "1/3", "2/3", 0.3273], ["C", "1a", 0, 0, 0], ["O", "2d", "1/3", "2/3", 0.597], ["N", "2c", 0, 0, 0.159]], "relaxed_in": "r²SCAN", "starting_structure": "a calculated one from the Alexandria database"}, "ground_state": {"method": "r²SCAN", "program": "dft", "energy_above_hull_meV_per_atom": 124, "magnetic_order": "ferromagnetic"}, "notes_on_the_results": {"notes": ["The conductivity would be 23% higher without four-phonon scattering, and 3% lower in the relaxation-time approximation.", "Our own correction for the longest sound waves, which phono3py's mesh samples poorly, gives 8% of the conductivity.", "The grains' walls are taken to scatter every phonon. The conductivity in grains includes 0.26 W/(m K) of tunnelling, which was calculated again with the walls' scattering added to the modes' widths. The values by axis within one grain include tunnelling.", "By the fitted force constants, the lowest optical mode at Γ is 182 cm⁻¹, moving the atoms mostly perpendicular to c, with 50% of its kinetic energy on V and 43% on N; and the lowest mode of the waves that double the cell, at A, is 42 cm⁻¹, moving the atoms mostly perpendicular to c, with 63% of its kinetic energy on V, 20% on O and 17% on N. A mode can be low because its atoms are heavy, so these shares needn't show which atom is held most loosely. But a separate calculation by frozen waves gave 30 cm⁻¹ for the lowest mode of the waves that double the cell. So at least one of the two calculations is off there, and the conductivity may be too.", "A separate calculation of its harmonic spectrum, by frozen waves, found no imaginary mode at its own wavevectors.", "The remaining notes are on the crystal's structure and ground state.", "Without a U, the gap in r²SCAN of a compound with moments on an open d shell can be several times too narrow."]}, "run_times": {"this_property": ["Drawing of randomly displaced supercells: 2 s on 4 vCPUs (AMD EPYC).", "r²SCAN single point, 68 runs (spin-polarised): from 5 s (28 atoms, 20 k-points) to 46 s (35 atoms, 25 k-points) on 16 vCPUs, summing to 13 min.", "r²SCAN single point, 50 runs (spin-polarised): from 14 s (21 atoms, 20 k-points) to 41 s (28 atoms, 18 k-points) on 4 vCPUs (Intel Xeon), summing to 24 min.", "PBEsol+U single point, 5 runs (7 atoms, spin-polarised): from 4 s (72 k-points, light settings) to 12 s (576 k-points) on 4 vCPUs (Intel Xeon), summing to 34 s.", "PBEsol+U search for the lowest filling of the orbitals, 2 runs (7 atoms, 50 k-points, spin-polarised, light settings): 2 to 4 s each on 4 vCPUs (Intel Xeon).", "PBEsol+U relaxation (7 atoms, 144 k-points, spin-polarised, 6 steps): 18 s on 4 vCPUs (Intel Xeon).", "PBEsol+U single point with band energies, 3 runs (7 atoms, 576 k-points, spin-polarised): from 11 s (bands at 26 k-points) to 15 s (bands at 112 k-points) on 4 vCPUs (Intel Xeon), summing to 39 s.", "PBEsol+U DFPT permittivity and Born charges with their ground state (7 atoms, 243 k-points, further k-points of its own for the field's response, spin-polarised): 7 s on 16 vCPUs (AMD EPYC).", "phono3py and FourPhonon, phonon Boltzmann transport with three-phonon scattering and randomly sampled four-phonon processes, after a fit of force constants to given forces (7 atoms, 1,575 three-phonon q-points): 4.5 min on 16 vCPUs (AMD EPYC).", "Together these used 6.3 vCPU-hours."]}}